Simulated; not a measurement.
{"formula": "FePtSb4", "space_group": "P2/m", "property": "altermagnetism and spin splitting", "method": {"name": "r²SCAN", "program": "dft", "known_error": "Its classing of a given order agreed with a second analysis for all 137 antiferromagnets in our tests, so it is as sure as the calculated order and structure."}, "notes": ["The values leave out spin–orbit coupling.", "The remaining notes are on the crystal's structure and ground state.", "r²SCAN puts the magnetic metals Cr, Fe and Co too low in energy beside many of their compounds, so one that has been made can seem unstable, most of all where that element is among its competing phases.", "r²SCAN can give a metal moments that are too large, or that the real one lacks, and can choose the wrong order."], "values": {"is_altermagnet": false, "largest_spin_moment_within_a_sphere_μB": 1.58}, "structure": {"cell": {"a": 5.486, "b": 3.742, "c": 6.527, "beta": 89.51}, "sites": [["Fe", "1a", 0, 0, 0], ["Pt", "1h", 0.5, 0.5, 0.5], ["Sb", "2m", 0.1927, 0, 0.6466], ["Sb", "2n", 0.2889, 0.5, 0.1314]], "relaxed_in": "r²SCAN", "starting_structure": "a calculated one, made by putting other elements into a structure from the Materials Project or the Crystallography Open Database and relaxing it with the learned potential PET-OMat"}, "ground_state": {"method": "r²SCAN", "program": "dft", "energy_above_hull_meV_per_atom": 52, "magnetic_order": "antiferromagnetic"}, "notes_on_the_results": {"notes": ["In the calculated order, spins are parallel out to 3.74 Å, and opposed in all of the Fe–Fe pairs at 5.49 Å and in all at 6.53 Å. The real crystal's pattern can be another.", "It isn't an altermagnet, since a translation takes one spin's atoms to the other's, which makes the two spins' bands the same at every k-point. None of the orders that were searched is one."]}}